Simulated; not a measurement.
{"formula": "SrSiN2", "space_group": "I-42d", "property": "Bader charges", "method": {"name": "r²SCAN, with Bader's analysis of the density", "program": "our DFT code", "known_error": "In our tests on over 100 crystals, our DFT code's and VASP's mean charges of an element differed by 0.01 e in the median, and by about 0.3 e at most, in perchlorates, where our DFT code's match a calculation with all the electrons."}, "notes": ["A Bader charge is not an oxidation state: in a salt it's usually smaller, and in an alloy it also counts how the atoms share the space.", "Our own script averages the atoms' charges, and gives any maximum of the density on a bond between two like atoms of a non-metal or metalloid to those atoms.", "The remaining notes are on the crystal's structure and ground state.", "The gap in r²SCAN is typically 20 to 30% too narrow, by our tests."], "values": {"mean_charges_e": {"Sr": 1.49, "Si": 3.14, "N": -2.32}, "mean_basin_volumes_Å3": {"Sr": 16.3, "Si": 3.4, "N": 16.4}}, "structure": {"cell": {"a": 5.415, "c": 7.164}, "sites": [["Sr", "4a", 0, 0, 0], ["Si", "4b", 0, 0, 0.5], ["N", "8d", 0.3774, 0.25, 0.125]], "relaxed_in": "r²SCAN", "starting_structure": "a calculated one from the Alexandria database"}, "ground_state": {"method": "r²SCAN", "program": "our DFT code", "energy_above_hull_meV_per_atom": 58, "magnetic_order": "none"}, "notes_on_the_results": {"notes": ["The remaining notes are on the crystal's structure and ground state.", "The crystal lies 58 meV per atom above another structure of this formula, a measured one (COD 4343851) in space group P2_1/c."]}, "run_times": {"this_property": ["Our DFT code, r²SCAN single point with Bader charges (8 atoms, 7×7×7 k-mesh): 11 s on 4 vCPUs (AMD EPYC)."]}}